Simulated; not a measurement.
{"fragment": "cyclo[C(C(CH3)2)CH(O)CHC(CH2)CHCH]", "formula": "C10H12O", "face": "Ru(0001)", "about": "Part of a network of reactions for the thermal atomic layer deposition of Ru on itself. The slab was cut from the crystal at rev-vdW-DF2's lattice (a = 2.711, c = 4.276 Å), and is 6.4 Å thick, with its lowest 50% of atoms held. In rev-vdW-DF2's tests of this slab with Cl, CO and an adatom, a finer k-mesh than the energies' moved an energy of adsorption by up to 0.01 eV (0.5%), a wider cell (where the site was the same) by 0.01 eV (0.6%), and more held layers by 0.07 eV (3.3%), where the percentages are of those energies' mean size.", "method": "Plane-wave PAW DFT. rev-vdW-DF2 made the structures and vibrations, from starts that learned potentials proposed, and r²SCAN+rVV10, optB88-vdW and RPBE are single points on those structures. optB88-vdW is close kin to rev-vdW-DF2, so their agreement shows little, and RPBE has no dispersion, so it binds large fragments too weakly. A star marks what is adsorbed. Each fragment is alone in its cell on a clean face, where a film that grows is crowded and rough. Energies are electronic, with no zero-point energy unless they say so. The slab is Ru100, with its lowest 50 atoms held, in a cell of 1.59 nm² by 22.5 Å, with a dipole correction. Its k-mesh is 2×2 shifted for structures and 3×3 shifted for energies, which are extrapolated from a Gaussian smearing of 0.2 eV. Each energy had a search for lower electronic states. rev-vdW-DF2's also tested for a magnet, and the other methods have spin only where it found one. Free molecules and solids were relaxed in rev-vdW-DF2 too, in cells and meshes of their own, and each method has one cutoff for them and the slab. Atoms count as bonded within 1.22 times the sum of their covalent radii plus 0.1 Å, and hollows of different stacking aren't told apart. Wavenumbers are with the slab held still, so by the reduced mass the stretch of a bond to one of its atoms is too low, by up to about half where that atom is much the lighter.", "search": "The learned potential PET-MAD relaxed 112 starts, which were made by docking it at random sites. It then tried 96 changes to the lowest. Another learned potential relaxed 144 more starts. DFT relaxed 4 of the proposed structures.", "known_errors": ["Against 9 binding energies of H, O and small molecules on Ru, Rh and Ir, derived from measurements, the mean absolute error was 0.33 eV (29% of the mean size) in rev-vdW-DF2, 0.49 (43%) in r²SCAN+rVV10, 0.33 (29%) in optB88-vdW and 0.29 (25%) in RPBE. In rev-vdW-DF2, all of them were too strong. RPBE's error is mostly that of NH₃ and two alkanes, which it binds too weakly or not at all. In rev-vdW-DF2, 7 differences between them of over 0.2 eV (0.61 on average) were 25% off, and 100% had the right sign. So rev-vdW-DF2 missed our pass mark (0.2 eV and 25%, with differences under 50% off and 85% right in sign). Trends between faces are barely tested. No measured case had a halogen, a precursor or a large ligand, or was on Mo or a compound.", "A random 75 early fragments were searched again, about three times as hard and from another seed. In rev-vdW-DF2 that found a state over 0.1 eV lower (3% of a mean formation energy) in 6 of them, by at most 0.8 eV. The larger ones among them had had about 50 to 65 starts on PET-MAD, where later ones have 112."], "first_starts_that_became_something_else_on_PET-MAD": {"cyclo[C(C(CH3)2)C(O)CHC(CH2)CHCH]* + H*": 19, "CH3C(CH3)CCHCHC(CH2)CHCHO*": 5, "cyclo[C(C(CH3)2)CCHC(CH2)CHCH(O)]* + H*": 4, "cyclo[C(C(CH3)2)C(O)CHC(CH2)CCH]* + 2 H*": 2, "others": 15}, "formation_energy_eV": {"reaction": "10 CH4(g) + H2O(g) → cyclo[C(C(CH3)2)CH(O)CHC(CH2)CHCH]* + 15 H2(g)", "rev-vdW-DF2": 7.23, "r²SCAN+rVV10": 8.12, "optB88-vdW": 7.34, "RPBE": 11.81, "range": "4.58 eV, 53% of their mean size (0.89 eV without RPBE)", "signs": "agree"}, "in_rev-vdW-DF2": {"bonded": "C to 1 Ru (×6); H to 1 Ru; O to 1 Ru", "bonds_to_the_slab_Å": {"C1–Ru(s)": [2.18], "C5–Ru(s)": [2.18], "C7–Ru(s)": [2.32], "C9–Ru(s)": [2.19], "C10–Ru(s)": [2.33], "H13–Ru(s)": [1.97], "O21–Ru(s)": [1.97], "C22–Ru(s)": [2.15]}, "own_bonds_Å": {"C1–C4": 1.46, "C4–C5": 1.45, "C5–C7": 1.47, "C7–C9": 1.44, "C9–C10": 1.5, "C10–C11": 1.52, "C10–C15": 1.53, "C9–C19": 1.53, "C19–O21": 1.42, "C4–C22": 1.45, "C19–C22": 1.53}, "bader_charge_e": -1.04, "bader_charges_e": {"C1": -0.15, "C4": -0.06, "C5": -0.12, "C7": -0.13, "C9": -0.11, "C10": -0.1, "C11": -0.02, "C15": 0.01, "C19": 0.53, "O21": -0.95, "C22": -0.14}, "work_function_eV": {"clean": 5.29, "with_it": 4.54}, "d_band_centre_of_the_bonded_atoms_when_clean_eV": -1.46, "largest_move_of_a_slab_atom_Å": 0.13, "wavenumbers_cm-1": "79 106 118 170 209 226 249 290 312 326 344 352 373 403 416 434 455 474 487 511 556 606 614 658 668 756 763 840 843 856 903 917 933 948 964 973 1001 1022 1031 1075 1109 1154 1202 1223 1229 1252 1274 1315 1340 1344 1372 1383 1384 1415 1416 1433 1497 2495 2794 2857 2859 2965 2971 2983 2985 3018 3037 3043 3044", "poses_and_their_eV_above_it_on_the_structures_mesh": [["C to 1 Ru (×6); H to 1 Ru; O to 1 Ru", 0.0], ["C to 1 Ru (×6); C to 2 Ru; H to 1 Ru (×2); O to 1 Ru", 0.03], ["C to 1 Ru (×6); H to 1 Ru; O to 1 Ru", 0.1], ["C to 2 Ru; C to 1 Ru (×6); O to 2 Ru", 0.53]], "structure_Å": "C1 0.00 0.00 2.21; H2 0.18 1.01 2.61; H3 -0.88 -0.48 2.65; C4 1.19 -0.85 2.15; C5 2.52 -0.27 2.15; H6 2.64 0.70 2.65; C7 3.68 -1.15 2.10; H8 4.64 -0.66 2.34; C9 3.60 -2.59 2.14; C10 4.82 -3.47 2.21; C11 6.09 -2.72 2.59; H12 6.95 -3.40 2.68; H13 6.41 -1.84 1.94; H14 5.96 -2.20 3.56; C15 4.70 -4.70 3.11; H16 5.62 -5.30 3.07; H17 4.58 -4.36 4.17; H18 3.85 -5.33 2.87; C19 2.24 -3.18 2.52; H20 2.24 -3.33 3.63; O21 2.04 -4.47 1.95; C22 1.07 -2.29 2.12; H23 0.12 -2.68 2.50; Ru(s) -0.34 0.19 0.06; Ru(s) 2.39 0.20 0.02; Ru(s) 3.72 -2.14 0.00; Ru(s) 5.09 -4.44 0.12; Ru(s) 6.48 -2.15 0.00; Ru(s) 2.35 -4.52 0.01; Ru(s) 0.99 -2.17 -0.03"}, "run_times": ["a search for a fragment's poses with the learned potential PET-MAD (123 atoms): 1,057 s on 16 vCPUs (AMD EPYC).", "relaxations with a learned potential, and not DFT (123 atoms): 34 s on one shared H100.", "rev-vdW-DF2 relaxation of a slab, 5 runs (100 to 123 atoms): 82 to 678 s each on 16 vCPUs (AMD EPYC).", "rev-vdW-DF2 single point on a slab, with a search for lower electronic states, 4 runs (100 to 123 atoms): 38 to 1,074 s each on 16 vCPUs (AMD EPYC).", "r²SCAN+rVV10 single point on a slab, with a search for lower electronic states, 2 runs (100 to 123 atoms): 295 to 430 s each on 16 vCPUs (AMD EPYC).", "optB88-vdW single point on a slab, with a search for lower electronic states, 2 runs (100 to 123 atoms): 97 to 149 s each on 16 vCPUs (AMD EPYC).", "RPBE single point on a slab, with a search for lower electronic states, 2 runs (100 to 123 atoms): 71 to 120 s each on 16 vCPUs (AMD EPYC).", "rev-vdW-DF2 force constants of an adsorbate by finite differences in the DFT code, 4 runs (123 atoms): 1,298 to 2,004 s each on 16 vCPUs (AMD EPYC)."]}